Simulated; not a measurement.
{"formula": "KCaP", "space_group": "P4/nmm", "property": "effective masses", "method": {"name": "r²SCAN+rVV10 without spin–orbit coupling or phonons, as the bare bands' conductivity masses, averaged over each edge's carriers at 300 K", "program": "The DFT code and BoltzTraP2 26.3.1", "known_error": "We have no test on bands as narrow as its holes', whose masses depend strongly on the functional, and whose real carriers often hop as small polarons, while in our tests the electrons' masses of 12 semiconductors were 8% off HSE06's."}, "notes": ["A carrier's mass is the harmonic mean over directions.", "The distance to the next band is the least at one k-point, among the states within 0.1 eV of the edge.", "The remaining notes are on the crystal's structure and ground state.", "The gap in r²SCAN+rVV10 is typically 20 to 30% too narrow, by our tests."], "values": {"electron_mass_mₑ": 0.34, "electron_masses_by_direction_mₑ": {"in the ab plane": 0.29, "along c": 0.5}, "electron_density_of_states_mass_mₑ": 0.34, "effective_density_of_conduction_states_at_300_K_per_cm3": 4.9e+18, "conduction_bottom_at": "Γ", "distance_to_the_next_conduction_band_eV": 0.76, "hole_mass_mₑ": 3.2, "hole_masses_by_direction_mₑ": {"in the ab plane": 3.3, "along c": 2.9}, "hole_density_of_states_mass_mₑ": 5.4, "effective_density_of_valence_states_at_300_K_per_cm3": 3.2e+20, "valence_top_at": "M", "distance_to_the_next_valence_band_eV": 0.0}, "structure": {"origin_choice": 2, "cell": {"a": 4.986, "c": 7.439}, "sites": [["K", "2c", 0.25, 0.25, 0.378], ["Ca", "2a", 0.75, 0.25, 0], ["P", "2c", 0.25, 0.25, 0.8101]], "relaxed_in": "r²SCAN+rVV10", "starting_structure": "a calculated one, made by putting other elements into a structure from the Materials Project or the Crystallography Open Database and relaxing it with the learned potential PET-OMat"}, "ground_state": {"method": "r²SCAN+rVV10", "program": "dft", "energy_above_hull_meV_per_atom": 0, "magnetic_order": "none"}, "notes_on_the_results": {"notes": ["Two bands meet at the valence top, to within 5 meV."]}, "run_times": {"this_property": ["r²SCAN+rVV10 single point with band energies, 3 runs (6 atoms, 75 k-points): from 6 s (bands at 1 k-point) to 10 s (bands at 101 k-points) on 4 vCPUs (Intel Xeon), summing to 25 s.", "r²SCAN+rVV10 single point with band energies, 4 runs (6 atoms, 75 k-points): from 4 s (bands at 224 k-points) to 13 s (bands at 320 k-points) on 16 vCPUs, summing to 28 s.", "BoltzTraP2, band interpolation and Boltzmann transport (6 atoms, 6 bands, 573 irreducible k-points): 21 s on 4 vCPUs (AMD EPYC).", "Together these used 11 vCPU-minutes."]}}